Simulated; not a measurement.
{"formula": "KLi2ReBr8", "space_group": "P-1", "property": "relaxed structure and formation energy", "method": {"name": "r²SCAN+rVV10", "program": "dft"}, "notes": ["DFT took every step of the relaxation. No distortion of lower symmetry was looked for, except any that an order of spins or orbitals brings, so the crystal may be unstable against one.", "The values with spin–orbit coupling rest on a further run, with no atom moved and the spins started along c. All the others leave it out.", "The hull is built from a list of measured and predicted phases of these elements, in the same method. Most of those were relaxed by a learned potential and then loosely by DFT, which in a few left the potential's cell as it was.", "In our tests the cohesive energies of 22 transition metals missed by 0.4 eV per atom on average, and a compound carries its elements' errors in proportion.", "A label such as Br1 counts that element's sites, in the structure's order.", "The formation energy is relative to bcc K, bcc Li, hcp Re and solid Br₂.", "Our list of phases has no other structure of this formula, so none was compared.", "Its two gaps alone don't show whether spin–orbit coupling has inverted the bands.", "Without a U, r²SCAN+rVV10 can turn an insulating oxide or halide with moments into a metal.", "The magnetic orders were compared without spin–orbit coupling, which is strong on Re, and can change which is lowest.", "r²SCAN+rVV10 can give a metal moments that are too large, or that the real one lacks, and can choose the wrong order."], "caution": "Some of these results are doubtful; see the notes after them.", "structure": {"cell": {"a": 6.616, "b": 6.105, "c": 8.853, "alpha": 72.84, "beta": 81.19, "gamma": 81.32}, "sites": [["K", "1a", 0, 0, 0], ["Li", "2i", 0.4823, 0.3734, 0.713], ["Re", "1g", 0, 0.5, 0.5], ["Br", "2i", 0.0827, 0.5394, 0.7604], ["Br", "2i", 0.1558, 0.8609, 0.3516], ["Br", "2i", 0.3494, 0.2726, 0.4743], ["Br", "2i", 0.4981, 0.7543, 0.9885]], "relaxed_in": "r²SCAN+rVV10", "before_relaxation": {"source": "a calculated one from the Alexandria database", "space_group": "P-1", "cell": {"a": 6.445, "b": 7.432, "c": 9.045, "alpha": 69.6, "beta": 82.78, "gamma": 83.94}, "sites": [["K", "1a", 0, 0, 0], ["Li", "2i", 0.4727, 0.5136, 0.8322], ["Re", "1g", 0, 0.5, 0.5], ["Br", "2i", 0.0792, 0.4821, 0.7726], ["Br", "2i", 0.1558, 0.8156, 0.3839], ["Br", "2i", 0.3475, 0.3324, 0.461], ["Br", "2i", 0.4595, 0.7794, 0.9383]]}}, "values": {"formation_energy_eV_per_atom": -1.052, "energy_above_hull_meV_per_atom": 63, "cohesive_energy_eV_per_atom": 3.05, "band_gap_eV": 0.0, "states_at_fermi_level_per_eV_per_atom": 0.04, "unenhanced_sommerfeld_coefficient_mJ_per_K2_per_mol_of_atoms": 0.09, "density_g_per_cm3": 4.35, "volume_Å3_per_atom": 27.96, "magnetic_order": "antiferromagnetic", "kind_of_order_is_decided_in_this_method": true, "net_moment_μB_per_formula_unit": 0.0, "formation_energy_with_spin_orbit_eV_per_atom": -1.044, "band_gap_with_spin_orbit_eV": 0.18, "dimensions_of_bonding": 3, "is_polar": false, "nearest_neighbours_Å": {"Re–Br": 2.49, "Li–Br": 2.54, "K–Br": 3.26}, "neighbours": {"K": "10 Br (6 at 3.26 to 3.42 and 4 at 3.87 to 3.93 Å)", "Li": "5 Br at 2.54 to 2.70 Å", "Re": "6 Br (2 at 2.49 and 4 at 2.53 Å) [ReBr₆ octahedron]", "Br1": "1 Re at 2.53 Å, 1 Li at 2.70 Å and 2 K at 3.42 and 3.93 Å", "Br2": "1 Re at 2.49 Å, 1 Li at 2.67 Å and 1 K at 3.26 Å", "Br3": "1 Re at 2.53 Å and 2 Li at 2.59 and 2.67 Å", "Br4": "1 Li at 2.54 Å, 2 Br at 3.05 and 3.07 Å and 2 K at 3.41 and 3.87 Å"}, "shortest_distances_of_other_pairs_Å": {"Li–Li": 3.61, "Li–Re": 3.72}, "lowest_mixture_of_other_formulas": [{"formula": "Li2ReBr6", "space_group": "P-31m", "share_of_atoms": 0.375, "formation_energy_eV_per_atom": -1.023, "structure_is_from": "our own calculations"}, {"formula": "K2ReBr6", "space_group": "C2/m", "share_of_atoms": 0.375, "formation_energy_eV_per_atom": -1.178, "structure_is_from": "OQMD"}, {"formula": "LiBr", "space_group": "Fm-3m", "share_of_atoms": 0.167, "formation_energy_eV_per_atom": -1.736, "structure_is_from": "the Materials Project"}, {"formula": "Br2", "share_of_atoms": 0.083}], "energy_above_that_mixture_meV_per_atom": 63}, "notes_on_the_results": {"notes": ["The states at the Fermi level are averaged over about 0.1 eV. Its bands overlap so little that this average may be what gives it most of them, so they and the Sommerfeld coefficient are only rough.", "The crystal's relaxation moved far from the starting structure.", "Through its 5 Br, Li shares edges with 1 Li and 2 Re. Through its 6 Br, Re shares edges with 4 Li. That count leaves out K.", "The strongest bonds, judged by their lengths, form a three-dimensional network, which would be layers without the K–Br bonds of 3.93 Å or more.", "Started from a learned potential's guess instead, DFT relaxes the crystal into another form, which isn't clearly lower.", "Any gap is under 0.05 eV, as the valence and conduction bands touch or nearly do."], "on_the_method": {"known_error": "On compounds with a large volume per atom in our tests, it missed measured formation enthalpies by 0.06 eV per atom and volumes by 1.7% on average. Its competing phases and elements may have used any of our builds. Put on one zero, their energies agreed within 0.13 meV per atom in nine of ten, but about one magnetic run in fifty ended in another state."}}, "run_times": {"relaxation_and_ground_state": ["The learned potential PET-MAD, first guess at the structure, which DFT may not use (12 atoms): 19 s on 4 vCPUs (Intel Xeon).", "r²SCAN+rVV10 single point, 39 runs: from 5 s (12 atoms, 48 k-points, spin-polarised, light settings) to 40 s (24 atoms, 72 k-points, spin-polarised) on 16 vCPUs (Intel Xeon), summing to 7.6 min.", "r²SCAN+rVV10 single point (12 atoms, 45 k-points, light settings): 12 s on 4 vCPUs (Intel Xeon).", "r²SCAN+rVV10 relaxation, 9 runs (spin-polarised): from 11 s (12 atoms, 48 k-points, 2 steps) to 92 s (12 atoms, 280 k-points, 5 steps) on 16 vCPUs (Intel Xeon), summing to 6.0 min.", "r²SCAN+rVV10 relaxation, 2 runs (24 atoms, spin-polarised): 5.9 min (36 k-points, 7 steps) and 8.1 min (72 k-points, 4 steps) on 32 vCPUs (Intel Xeon).", "r²SCAN+rVV10 single point (24 atoms, 72 k-points, spin-polarised): 88 s on 32 vCPUs (Intel Xeon).", "r²SCAN+rVV10 single point with band energies, 2 runs (24 atoms, 72 k-points, spin-polarised): 50 s (bands at 36 k-points) and 64 s (bands at 151 k-points) on 16 vCPUs (Intel Xeon).", "r²SCAN+rVV10 single point with density of states (24 atoms, 36 k-points, 288-point k-mesh for the density of states, spin-polarised): 60 s on 16 vCPUs (Intel Xeon).", "r²SCAN+rVV10+SOC single point with density of states (24 atoms, 36 k-points, 288-point k-mesh for the density of states): 20 min on 16 vCPUs (Intel Xeon).", "r²SCAN+rVV10+SOC single point with band energies, 2 runs (24 atoms, 36 k-points): 77 s (bands at 11 k-points) and 12 min (with a search for the band edges over many further k-points) on 16 vCPUs (Intel Xeon).", "Together these used 21 vCPU-hours."]}}